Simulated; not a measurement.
{"formula": "CsAcMnS4", "space_group": "P2_1/m", "property": "effective masses", "method": {"name": "r²SCAN+rVV10 without spin–orbit coupling or phonons, as the bare bands' conductivity masses, averaged over each edge's carriers at 300 K", "program": "The DFT code and BoltzTraP2 26.3.1"}, "notes": ["A carrier's mass is the harmonic mean over directions.", "The distance to the next band is the least at one k-point, among the states within 0.1 eV of the edge.", "The masses are averaged over magnetic domains.", "The moments are held in their order, which a real crystal may have lost at 300 K. Another order, even of nearly the same energy, can halve or double a heavy mass.", "Values are capped at 50 mₑ. A heavier mass is only rough, and the interpolation's noise can make it far too light.", "The remaining notes are on the crystal's structure and ground state.", "Without a U, the gap in r²SCAN+rVV10 of a compound with moments on an open d shell can be several times too narrow.", "r²SCAN+rVV10 can choose the wrong magnetic order, or give one to a crystal that really has none."], "caution": "Some of these results are doubtful; see the notes after them.", "structure": {"cell": {"a": 7, "b": 6.493, "c": 9.385, "beta": 107.18}, "sites": [["Cs", "2e", 0.2171, 0.25, 0.4355], ["Mn", "2e", 0.7008, 0.25, 0.8102], ["Ac", "2e", 0.2586, 0.25, 0.9541], ["S", "2e", 0.8775, 0.25, 0.0455], ["S", "2e", 0.9154, 0.25, 0.6834], ["S", "4f", 0.4852, 0.0007, 0.7814]], "relaxed_in": "r²SCAN+rVV10", "starting_structure": "a calculated one from the Alexandria database"}, "values": {"electron_mass_mₑ": 19, "electron_masses_by_direction_mₑ": {"at 19° from [101]": 14, "along [10−1]": 21, "along b": 27}, "electron_density_of_states_mass_mₑ": 11, "effective_density_of_conduction_states_at_300_K_per_cm3": 8.9e+20, "distance_to_the_next_conduction_band_of_its_spin_eV": 0.0, "hole_mass_mₑ": 12, "hole_masses_by_direction_mₑ": {"at 4° from a": 5.1, "along b": 28, "at 4° from the normal to the ab plane": "over 50"}, "hole_density_of_states_mass_mₑ": 9.0, "effective_density_of_valence_states_at_300_K_per_cm3": 6.8e+20, "distance_to_the_next_valence_band_of_its_spin_eV": 0.08}, "ground_state": {"method": "r²SCAN+rVV10", "program": "dft", "energy_above_hull_meV_per_atom": 96, "magnetic_order": "antiferromagnetic"}, "notes_on_the_results": {"notes": ["Holes: 5.13 mₑ at 4° from a, 28.0 along b and 51 at 4° from the normal to the ab plane, with a harmonic mean of 12.0. Their density-of-states mass, with all bands and valleys, is 9.05 mₑ. At the edge's own wavevector, the next band of its spin lies 0.27 eV lower. Among the states within 0.1 eV of the edge, that vertical distance falls to about 0.08 eV.", "The gap of these bands, 0.53 eV, is well under HSE06's, 1.31, but HSE06 can overstate the gaps of such compounds, so either may be the nearer.", "The real crystal may be a metal, without these band edges.", "The magnetic cell is twice as large as the crystal's primitive cell. That folds the bands, so the next band can be the same one, brought from another wavevector."], "on_the_method": {"known_error": "We have no test on magnets or on bands as narrow as its electrons' and holes', whose masses depend strongly on the functional, and whose real carriers often hop as small polarons."}}, "run_times": {"this_property": ["r²SCAN+rVV10 single point with band energies, 6 runs (28 atoms, 48 k-points, spin-polarised): from 2.0 min (bands at 46 k-points) to 12 min (bands at 320 k-points) on 16 vCPUs, summing to 39 min.", "BoltzTraP2, band interpolation and Boltzmann transport (28 atoms, 12 bands, 312 irreducible k-points): 7 s on 4 vCPUs (AMD EPYC).", "Together these used 10 vCPU-hours."]}}